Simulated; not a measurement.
{"formula": "BaAg2TiS4", "space_group": "I222", "property": "second-order optical susceptibility", "method": {"name": "r²SCAN perturbation theory to third order, for the electrons at low frequency with the ions held", "program": "The DFT code, with our own scripts for the figures over directions", "known_error": "The error of these figures isn't known, since our tests against measurement counted no such run."}, "notes": ["The response has local fields but no excitons, and keeps r²SCAN's own gap, which is about 0.6 eV on its k-mesh, though a mesh can miss the band edges.", "The remaining notes are on the crystal's structure and ground state.", "r²SCAN puts Cu's and Ag's filled d levels too high, so such a compound's gap is typically 0.6 to 1.1 eV too narrow, and can close."], "caution": "Some of these results are doubtful; see the notes after them.", "values": {"powder_d_pm_per_V": null, "largest_d_with_pump_and_harmonic_polarised_alike_pm_per_V": null}, "structure": {"cell": {"a": 6.551, "b": 7.21, "c": 8.194}, "sites": [["Ag", "4i", 0, 0, 0.3199], ["Ba", "2b", 0.5, 0, 0], ["Ti", "2d", 0, 0.5, 0], ["S", "8k", 0.1892, 0.3102, 0.837]], "relaxed_in": "r²SCAN", "starting_structure": "a calculated one from the Alexandria database"}, "ground_state": {"method": "r²SCAN", "program": "dft", "energy_above_hull_meV_per_atom": 2, "magnetic_order": "none"}, "notes_on_the_results": {"notes": ["This run failed a check, so its figures are only in these notes, as calculated, and aren't given as values. In r²SCAN the least direct gap is only 0.59 eV, under our limit of 0.7 eV, below which a response of third order depends strongly on the gap, and may not be converged.", "d = χ⁽²⁾/2 in pm/V, with x, y and z along a, b and c: d₁₄ = +109, and symmetry gives the rest.", "Kurtz and Perry's root mean square over orientations, as for a powder, is 92.1 pm/V. With the pump and its harmonic polarised alike, d reaches 126 pm/V, at θ = 55° from z and φ = 45° from x.", "The electrons' refractive index at low frequency is 2.675 for light polarised along a, 2.637 along b and 2.733 along c. Miller's ratio, the powder's d over the cube of the mean susceptibility of 6.19, is 0.388 pm/V. The run bounds its own numerical error at 0.07 pm/V in an entry of d."]}, "run_times": {"this_property": ["r²SCAN DFPT Raman tensors and χ⁽²⁾ with their ground state (8 atoms, 4×4×4 k-mesh, 7×7×7 k-mesh for the density and further k-points of its own for the field's response): 3.0 min on 16 vCPUs (AMD EPYC)."]}}